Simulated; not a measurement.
{"formula": "InSe3", "space_group": "P1", "property": "point defect", "of": {"defect": "N on Se's site", "site": ["Se", "1a", 0.9793, 0.7258, 0.347]}, "method": {"name": "HSE06 supercell at one k-point, with the atoms held where r²SCAN+rVV10 left them after a search in PBEsol, and corrected for its size", "program": "VASP 6.6.1, with our DFT code for the band gap and the permittivities, and pydefect 0.10.1 for the correction"}, "notes": ["Only the nearest neighbours are listed, so longer bonds may be left out."], "caution": "Some of these results are doubtful; see the notes after them.", "values": {"host_band_gap_eV": 1.4, "stable_charges": [1, 0, -1], "transition_levels": [{"charges": "+1/0", "above_valence_band_eV": 0.3, "below_conduction_band_eV": 1.11}, {"charges": "0/-1", "above_valence_band_eV": 0.8, "below_conduction_band_eV": 0.61}]}, "structure": {"cell": {"a": 4.102, "b": 7.622, "c": 8.078, "alpha": 67.22, "beta": 84, "gamma": 81}, "sites": [["In", "1a", 0, 0, 0], ["In", "1a", 0.4339, 0.4613, 0.7293], ["Se", "1a", 0.2597, 0.8247, 0.5396], ["Se", "1a", 0.4144, 0.5359, 0.2465], ["Se", "1a", 0.4706, 0.2672, 0.5252], ["Se", "1a", 0.5559, 0.9015, 0.8641], ["Se", "1a", 0.9059, 0.3609, 0.9621], ["Se", "1a", 0.9793, 0.7258, 0.347]], "relaxed_in": "r²SCAN+rVV10", "starting_structure": "a calculated one from the Alexandria database"}, "ground_state": {"method": "r²SCAN+rVV10", "program": "our DFT code", "energy_above_hull_meV_per_atom": 85, "magnetic_order": "none"}, "notes_on_the_results": {"notes": ["Charges from +1 to −1 were calculated, in a supercell of 48 atoms whose images lie 10.9 Å apart. There, at one mean-value k-point, away from Γ, VASP relaxed eleven defect structures with PBEsol, and then, with r²SCAN+rVV10, the best at each charge that the defect held. A relaxation stops, often at its first step in the second functional, once it is predicted to gain under 4 meV more in the first or 8 meV in the second, and that gain is counted. One that runs out of steps may have up to 50 meV left. The size correction (after Kumagai and Oba) uses a static permittivity of 8.7 to 19.7 by axis. Of three sites it is on the one that is lowest at a charge of −1, by 0.52 and 0.56 eV in PBEsol. Its other charges were started only there, and on another site its levels may differ. Of the six sites that Se has, only three were calculated.", "VASP then ran HSE06 on four of the defect's structures and on the perfect cell, with the atoms held. Those are the states that were stable in r²SCAN or might become so, and the hybrid hasn't tested any other charge. The valence-band top is the perfect cell's highest level, moved by r²SCAN's step from its k-point to the true top, and the gap of 1.4 eV is HSE06's by our DFT code.", "As the Fermi level rises through the gap, the defect's charge goes from +1 to 0, then −1. (+1/0) lies 0.30 eV above the valence-band top and 1.11 eV below the conduction-band bottom. (0/−1) lies 0.80 eV above the valence-band top and 0.61 eV below the conduction-band bottom.", "Counting from the valence-band top, the study from r²SCAN+rVV10's energies, in the same gap, has (+1/0) at 0.40 eV; (0/−1) at 0.68 eV.", "At a charge of −1, it has 2 Se at 1.90 Å and 1 In at 2.19 Å, where Se had 2 Se at 2.40 to 2.42 Å and 1 In at 2.77 Å, and lies 0.6 Å off the site. At a charge of 0, with one unpaired electron and 67% of the atoms' spin on one N and one Se, it has 2 Se at 1.84 Å and 1 In at 2.24 Å, where Se had 2 Se at 2.40 to 2.42 Å and 1 In at 2.77 Å, and lies 0.9 Å off the site. At a charge of +1, it has 2 Se at 1.81 Å and 1 In at 2.29 Å, where Se had 2 Se at 2.40 to 2.42 Å and 1 In at 2.77 Å, and lies 0.9 Å off the site, and one Se atom has moved 1.1 Å towards the defect's site.", "At a charge of +1, HSE06 leaves a force of 0.8 eV/Å, net of any in the perfect cell, on an atom, so that state might gain up to some tenths of an eV by relaxing.", "The remaining notes are on the crystal's structure and ground state.", "Another structure of this formula, one from Alexandria in space group P1 too but with its atoms arranged differently, lies 22 meV per atom below the crystal.", "At its size, the gap in r²SCAN+rVV10 is typically 20 to 40% too narrow, by our tests, and can be under half the real one."], "on_the_method": {"known_error": "Only two deep acceptors' levels were checked, which were 0.06 and 0.13 eV deeper than measured."}}, "run_times": {"this_property": ["Our DFT code, r²SCAN single point (8 atoms, 48 k-points): 16 s on 4 vCPUs (AMD EPYC).", "Our DFT code, r²SCAN single point (8 atoms, 180 k-points): 14 s on 16 vCPUs (AMD EPYC).", "Our DFT code, r²SCAN single point with band energies (8 atoms, 96 k-points, bands at 298 k-points): 22 s on 16 vCPUs (AMD EPYC).", "Our DFT code, r²SCAN single point with band energies (8 atoms, 96 k-points, bands at 22 k-points): 32 s on 4 vCPUs (AMD EPYC).", "Our DFT code, HSE06 single point with band energies (8 atoms, 72 k-points, bands at 5 k-points): 6.3 min on 16 vCPUs (Intel Xeon).", "Our DFT code, r²SCAN single point with band energies (8 atoms, 96 k-points, bands at 4 k-points): 28 s on 4 vCPUs (Intel Xeon).", "Our DFT code, r²SCAN DFPT Γ-point phonons, permittivity and Born charges with their ground state (8 atoms, 96 k-points, further k-points of its own for the field's response): 4.1 min on 16 vCPUs (Intel Xeon).", "pydefect, finite-size charge corrections, 23 runs: 2 to 3 s each on 4 vCPUs, summing to 52 s.", "Its runs, timed or not, include those on the perfect crystal, and the semilocal search for the defect's structures."]}}